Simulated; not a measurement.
{"formula": "Zr2TiN", "space_group": "Immm", "property": "surface energy and work function", "of": {"face": "(1 0 1)", "termination": "Zr, with TiN at 1.09 Å beneath it as cut"}, "method": {"name": "r²SCAN on a slab", "program": "dft", "known_error": "In our r²SCAN tests, work functions were 0.2 eV too low on average and up to 0.7 (37 faces of 16 crystals), and five elements' mean surface energies within 21% of measurement; compounds' are untested."}, "notes": ["The surface stress is rough: in our test on one face of a metal, it went from 0.8 to 1.9 N/m with the mesh and the thickness.", "The cut breaks 23.3 Zr–Zr (3.05 to 3.33 Å), 18.6 Zr–Ti (3.04 Å), 9.3 Zr–N (2.26 Å) and 4.7 Ti–Ti (3.33 Å) bonds per nm², for the two new faces together.", "The slab is bare and stoichiometric. A learned potential (PET-OMat) chose its cut and starting positions, from which r²SCAN relaxed it. A reconstruction may have been missed, and no other thickness was tried."], "structure": {"cell": {"a": 3.326, "b": 4.084, "c": 9.965}, "sites": [["Zr", "4i", 0, 0, 0.3471], ["Ti", "2a", 0, 0, 0], ["N", "2d", 0.5, 0, 0.5]], "relaxed_in": "r²SCAN", "starting_structure": "a calculated one from the Alexandria database", "slab": {"atoms": 20, "thickness_A": 15.8, "surface_cell": {"a": 4.08, "b": 5.64, "gamma": 111.2}}}, "values": {"surface_energy_J_per_m2": 2.33, "work_function_eV": 2.72, "tensile_surface_stress_averaged_over_directions_N_per_m": 1.3, "outer_atoms_move_out_from_slab_middle_A": {"Zr": -0.21}}, "ground_state": {"method": "r²SCAN", "program": "dft", "energy_above_hull_meV_per_atom": 31, "magnetic_order": "none"}, "run_times": {"this_property": ["The learned potential PET-OMat, first guess at the structure, which DFT may not use (4 atoms): 8 s on 4 vCPUs (Intel Xeon).", "The learned potential PET-OMat, screening and relaxations of candidate slabs, 4 runs (at most 112 atoms): from 28 s (1 face) to 91 s (14 faces) on 16 vCPUs, summing to 3.1 min.", "r²SCAN relaxation in a fixed cell, 2 runs (cell with vacuum, 5 steps): 39 s (12 atoms, 99 k-points) and 73 s (20 atoms, 81 k-points) on 4 vCPUs (Intel Xeon).", "r²SCAN relaxation in a fixed cell (32 atoms, 44 k-points, cell with vacuum, 8 steps): 5 s on one H100 GPU.", "r²SCAN single point, 5 runs: from 37 s (4 atoms, 3,332 k-points) to 1.9 min (32 atoms, 102 k-points, cell with vacuum) on 4 vCPUs (Intel Xeon), summing to 5.3 min.", "r²SCAN single point (20 atoms, 196 k-points, cell with vacuum): 20 s on 16 vCPUs (AMD EPYC).", "r²SCAN relaxation in a fixed cell (16 atoms, 121 k-points, cell with vacuum, 6 steps): 31 s on 16 vCPUs (AMD EPYC).", "r²SCAN single point (16 atoms, 170 k-points, cell with vacuum): 60 s on 16 vCPUs (Intel Xeon).", "r²SCAN single point (4 atoms, 3,060 k-points): 61 s on 4 vCPUs (Intel Xeon).", "Together these used 1.9 vCPU-hours and 5 s of an H100.", "These runs were for 4 cuts of its faces together."]}}